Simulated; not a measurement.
{"formula": "Ba2BiInSe5", "space_group": "Cmc2_1", "property": "the band gap in LAK, TASK, mTASK or HLE17, semilocal stand-ins for a hybrid", "method": {"name": "a meta-GGA made for gaps, starting from the crystal as relaxed in r²SCAN+rVV10", "program": "VASP 6.6.1", "settings": {"functional": "HLE17"}, "run_in": "HLE17", "in_general": "Each meta-GGA is self-consistent on the ground state's structure and magnetic order, without spin–orbit coupling. In our tests against measured gaps, mean errors for s–p semiconductors and wide-gap insulators were: TASK +0.1 and −0.5 eV, mTASK +0.4 and +0.5, LAK −0.2 and −2.4, HLE17 −0.3 and −1.7, and r²SCAN −0.6 and −2.5. All were low for oxides with empty d shells, and TASK averaged −0.7 in oxides and fluorides. VASP gives the levels, and our own scripts find the band edges. Any check in GPAW calls Libxc through a wrapper of our own for LAK and HLE17, and makes some of its PAW files afresh.", "caveats": ["HLE17's authors scaled its exchange and correlation empirically, partly to match semiconductors' measured band gaps, and this crystal may have been among those used."]}, "structure": {"cell": {"a": 4.325, "b": 19.093, "c": 13.23}, "sites": [["Ba", "4a", 0, 0.1134, 0], ["Ba", "4a", 0, 0.129, 0.3735], ["Bi", "4a", 0, 0.2163, 0.6632], ["In", "4a", 0, 0.442, 0.2438], ["Se", "4a", 0, 0.045, 0.6322], ["Se", "4a", 0, 0.2847, 0.0177], ["Se", "4a", 0, 0.3125, 0.32], ["Se", "4a", 0, 0.3585, 0.6843], ["Se", "4a", 0, 0.4957, 0.914]], "relaxed_in": "r²SCAN+rVV10", "starting_structure": "a measured one from the Crystallography Open Database"}, "values": {"band_gap_in_HLE17_in_eV": 1.5, "excess_of_the_least_direct_gap_over_the_band_gap_in_HLE17_in_eV": 0.17}, "notes_on_the_results": {"notes": ["Band gap in HLE17, by VASP, on the structure that r²SCAN+rVV10 gave: 1.50 eV, indirect, from a point near k = (0.26, 1, 0) to Γ. The least direct gap is 1.67 eV, at Γ. Here k is in the reciprocal axes of the conventional cell.", "Band gap in r²SCAN+rVV10 itself, by our DFT code in the ground state: 1.41 eV, indirect, from a point near k = (0.26, 1, 0) to Γ."]}, "run_times": {"this_calculation": ["VASP, HLE17 ground state and band-edge search (18 atoms, 20 k-points): 13 min on 16 vCPUs (AMD EPYC)."]}}